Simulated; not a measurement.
{"formula": "LaNi5As2", "space_group": "Immm", "property": "magnetic moments under pressure", "method": {"name": "r²SCAN, from cells of slightly less and more volume with the shape and atoms relaxed, at 0 K", "program": "dft", "known_error": "In our tests of r²SCAN on three strongly magnetic metals, the net moment's fall with pressure was within 12% of the measured one in two of them, but three times too small in YFe₂, and in 29 crystals whose d ln m/d ln V was 1 or more, another meta-GGA found no magnetic order in half, and typically differed by a factor of two in the rest."}, "caution": "The crystal's structure or ground state is in some doubt; see the notes after the results.", "values": {"log_moment_slope_with_log_volume": 4.8, "hydrostatic_bulk_modulus_GPa": 141}, "structure": {"cell": {"a": 3.87, "b": 6.542, "c": 9.237}, "sites": [["La", "2a", 0, 0, 0], ["Ni", "2d", 0.5, 0, 0.5], ["Ni", "8l", 0, 0.1835, 0.3581], ["As", "4j", 0.5, 0, 0.256]], "relaxed_in": "r²SCAN", "starting_structure": "a calculated one from the Alexandria database"}, "ground_state": {"method": "r²SCAN", "program": "dft", "energy_above_hull_meV_per_atom": 95, "magnetic_order": "ferromagnetic", "kind_of_order_is_decided_in_this_method": false}, "notes_on_the_results": {"notes": ["With 2% less and more volume (steps of 0.02 in ln V), and the shape and atoms relaxed, in the same magnetic order, the pressure changes by +2.96 and −2.69 GPa, which is a bulk modulus of 141 GPa. Each 1% of volume changes a by 0.40%, b by 0.33% and c by 0.27%.", "The integral of the spin density's size, which is 0.24 μB per atom, changes by −9.95% when squeezed and by +9.25% when stretched, so d ln m/d ln V is 4.80. The net moment changes by −0.149 and +0.135 μB per formula unit.", "The remaining notes are on the crystal's structure and ground state.", "The magnetic order is undecided, since the lowest states are too close to rank with confidence. DFT often gives a metal weak moments that the real one lacks, so this one's may not be real."]}, "run_times": {"this_property": ["r²SCAN relaxation in a fixed cell, 6 runs (8 atoms, 864 k-points, spin-polarised): from 16 s (1 step) to 49 s (4 steps) on 16 vCPUs, summing to 3.1 min."]}}